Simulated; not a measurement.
{"formula": "C10H14N2O4Se", "space_group": "P2_1", "property": "relaxed structure and formation energy", "method": {"name": "r²SCAN+rVV10", "program": "dft", "known_error": "On molecular and organic crystals with hydrogen in our tests, none with a Hubbard U, it put 14 formation energies 0.1 eV per atom below their measured enthalpies, and made volumes 5% too small, on average. Its competing phases and elements may have used any of our builds. Put on one zero, their energies agreed within 0.13 meV per atom in nine of ten, but about one magnetic run in fifty ended in another state."}, "notes": ["The hull is built from a list of measured and predicted phases of these elements, in the same method. Most of those were relaxed by a learned potential and then loosely by DFT, which in a few left the potential's cell as it was.", "The formation energy leaves out zero-point energy, which matters with so much hydrogen, and in our tests those of compounds rich in N–H bonds lay 0.06 to 0.19 eV per atom below their measured enthalpies.", "The cohesive energy is relative to free atoms, and not to free molecules.", "An organic compound can lie far above the hull and still keep, since its bonds change only over high barriers.", "The groups are judged by their atoms' distances, and leave out bonds to metals.", "A label such as C1 counts that element's sites, in the structure's order.", "The formation energy is relative to graphite, H₂ molecules, O₂ molecules, N₂ molecules and trigonal Se.", "Our list of phases has no other structure of this formula, so none was compared.", "In a crystal of molecules, the gap in r²SCAN+rVV10 was typically 35 to 45% narrower than by G₀W₀ in our tests."], "structure": {"cell": {"a": 9.231, "b": 5.055, "c": 11.83, "beta": 90.4}, "sites": [["C", "2a", 0.0093, 0, 0.2292], ["C", "2a", 0.0873, 0.7765, 0.3982], ["C", "2a", 0.1255, 0.1642, 0.2274], ["C", "2a", 0.1542, 0.3569, 0.1344], ["C", "2a", 0.1472, 0.162, 0.6814], ["C", "2a", 0.2283, 0.1454, 0.3193], ["C", "2a", 0.27, 0.3244, 0.6314], ["C", "2a", 0.4101, 0.1785, 0.6526], ["C", "2a", 0.4227, 0.1223, 0.7796], ["C", "2a", 0.486, 0.3547, 0.8431], ["H", "2a", 0.0634, 0.3646, 0.0749], ["H", "2a", 0.0741, 0.5051, 0.8358], ["H", "2a", 0.1216, -0.0115, 0.6307], ["H", "2a", 0.1739, 0.5554, 0.1676], ["H", "2a", 0.2507, 0.3011, 0.0867], ["H", "2a", 0.2512, 0.3585, 0.5416], ["H", "2a", 0.2767, 0.9259, 0.4614], ["H", "2a", 0.2738, 0.5189, 0.6719], ["H", "2a", 0.4036, 0.8884, 0.1878], ["H", "2a", 0.4217, 0.5335, 0.8275], ["H", "2a", 0.4898, 0.9478, 0.7939], ["H", "2a", 0.4991, 0.8514, 0.6003], ["H", "2a", 0.5026, 0.3007, 0.627], ["H", "2a", 0.4975, 0.4708, 0.9989], ["O", "2a", 0.0724, 0.6115, 0.4719], ["O", "2a", 0.3341, 0.2938, 0.3308], ["O", "2a", 0.4066, 0.9416, 0.5873], ["O", "2a", 0.49, 0.299, 0.9607], ["N", "2a", 0.012, 0.312, 0.6896], ["N", "2a", 0.2049, 0.9434, 0.3951], ["Se", "2a", 0.2242, 0.0354, 0.8298]], "relaxed_in": "r²SCAN+rVV10", "before_relaxation": {"source": "a measured one from the Crystallography Open Database", "space_group": "P2_1", "cell": {"a": 9.274, "b": 5.206, "c": 12.123, "beta": 92.05}, "sites": [["C", "2a", 0.0057, 0, 0.2312], ["C", "2a", 0.0862, 0.794, 0.4001], ["C", "2a", 0.1204, 0.1557, 0.2279], ["C", "2a", 0.1453, 0.3395, 0.1352], ["C", "2a", 0.1484, 0.1732, 0.6784], ["C", "2a", 0.2268, 0.143, 0.3174], ["C", "2a", 0.2704, 0.3333, 0.6324], ["C", "2a", 0.4098, 0.1918, 0.6552], ["C", "2a", 0.4225, 0.1305, 0.7795], ["C", "2a", 0.4866, 0.3494, 0.845], ["H", "2a", 0.0631, 0.3385, 0.0848], ["H", "2a", 0.075, 0.4937, 0.8298], ["H", "2a", 0.123, 0.0037, 0.63], ["H", "2a", 0.1593, 0.5094, 0.1645], ["H", "2a", 0.2296, 0.2881, 0.0971], ["H", "2a", 0.2546, 0.3578, 0.5536], ["H", "2a", 0.267, 0.9407, 0.447], ["H", "2a", 0.2739, 0.5007, 0.6676], ["H", "2a", 0.414, 0.8777, 0.178], ["H", "2a", 0.429, 0.4877, 0.833], ["H", "2a", 0.4842, 0.9792, 0.7903], ["H", "2a", 0.486, 0.8977, 0.609], ["H", "2a", 0.493, 0.3027, 0.627], ["H", "2a", 0.4954, 0.4165, 0.9959], ["O", "2a", 0.0731, 0.6419, 0.4747], ["O", "2a", 0.3333, 0.2836, 0.3274], ["O", "2a", 0.4071, 0.9653, 0.5893], ["O", "2a", 0.4932, 0.2847, 0.9589], ["N", "2a", 0.0136, 0.3204, 0.6871], ["N", "2a", 0.2039, 0.9541, 0.3944], ["Se", "2a", 0.2265, 0.0436, 0.8224]]}}, "values": {"formation_energy_eV_per_atom": -0.34, "energy_above_hull_meV_per_atom": 175, "cohesive_energy_eV_per_atom": 4.65, "band_gap_eV": 3.13, "gap_is_direct": false, "least_direct_gap_eV": 3.22, "density_g_per_cm3": 1.84, "volume_Å3_per_atom": 8.9, "magnetic_order": "none", "covalent_groups_of_non_metals_per_formula_unit": {"C10H14N2O4Se": 1}, "dimensions_of_bonding": 0, "is_polar": true, "nearest_neighbours_Å": {"H–O": 0.98, "H–N": 1.03, "C–H": 1.08, "C–O": 1.22, "C–C": 1.36, "C–N": 1.37, "C–Se": 1.98}, "neighbours": {"C1": "1 H at 1.08 Å, 1 C at 1.36 Å and 1 N at 1.37 Å (C–C–N 124°)", "C2": "1 O at 1.22 Å and 2 N at 1.38 and 1.39 Å", "C3": "3 C (1 at 1.36, 1 at 1.44 and 1 at 1.49 Å)", "C4": "3 H at 1.09 Å and 1 C at 1.49 Å", "C5": "1 H at 1.09 Å, 1 N at 1.46 Å, 1 C at 1.52 Å (N–C–C 113°) and 1 Se at 2.00 Å", "C6": "1 O at 1.24 Å, 1 N at 1.38 Å and 1 C at 1.44 Å", "C7": "2 H at 1.09 Å (107° apart) and 2 C at 1.51 and 1.52 Å (C–C–C 108°)", "C8": "1 H at 1.10 Å, 1 O at 1.43 Å and 2 C at 1.51 and 1.53 Å", "C9": "1 H at 1.09 Å, 2 C at 1.51 and 1.53 Å (C–C–C 112°) and 1 Se at 1.98 Å", "C10": "2 H at 1.10 Å (109° apart), 1 O at 1.42 Å and 1 C at 1.51 Å (O–C–C 110°)", "H1, H2, H3, H4, H5, H6, H8, H9, H10, H11 and H13": "1 C at 1.08 to 1.10 Å", "H7": "1 N at 1.03 Å, facing 1 O at 1.91 Å (N–H···O 173°)", "H12": "1 O at 0.98 Å, facing 1 O at 1.76 Å (O–H···O 155°)", "H14": "1 O at 0.98 Å, facing 1 O at 1.73 Å (O–H···O 169°)", "O1 and O2": "1 C at 1.22 to 1.24 Å", "O3 and O4": "1 H at 0.98 Å and 1 C at 1.42 to 1.43 Å", "N1": "3 C (1 at 1.37, 1 at 1.39 and 1 at 1.46 Å)", "N2": "1 H at 1.03 Å and 2 C at 1.38 Å (C–N–C 127°)", "Se": "2 C at 1.98 and 2.00 Å (89° apart)"}, "lowest_mixture_of_other_formulas": [{"formula": "C", "share_of_atoms": 0.319}, {"formula": "NH3·H2O", "space_group": "Pbca", "share_of_atoms": 0.316, "formation_energy_eV_per_atom": -0.675}, {"formula": "H2O", "space_group": "R-3", "share_of_atoms": 0.213, "formation_energy_eV_per_atom": -1.067, "structure_is_from": "the Materials Project"}, {"formula": "(NH4)2Se5", "space_group": "P2_1/c", "share_of_atoms": 0.097, "formation_energy_eV_per_atom": -0.278, "structure_is_by_analogy": true}, {"formula": "(NH4)2CO3·H2O", "space_group": "Pnma", "share_of_atoms": 0.055, "formation_energy_eV_per_atom": -0.855, "structure_is_from": "OQMD"}], "energy_above_that_mixture_meV_per_atom": 175}, "measured": ["Measured at 290 K: a = 9.274 Å, b = 5.206 Å, c = 12.123 Å and β = 92.05° (Alexander et al., Organic letters, 2010; COD 1502952). The relaxed volume is 5.6% smaller. In the measured cell, the relaxed fractional coordinates put every atom but H within 0.15 Å of its measured place, and every H within 0.32 Å. A measured place of H is often rough, above all where it was found with X-rays, which hardly see H and put it too near the atom that it is bonded to."], "notes_on_the_results": {"notes": ["DFT reaches this structure both by itself and after a learned potential has taken the relaxation's first steps. No distortion of lower symmetry was looked for, except any that an order of spins or orbitals brings, so the crystal may be unstable against one.", "Its volume ends 6% smaller than in the measured structure from which it began. The calculation leaves out thermal and zero-point expansion.", "The strongest bonds, judged by their lengths, form separate C₁₀H₁₄O₄N₂Se groups, and the shortest contact between those is H–O at 1.73 Å. Between atoms other than H it is O–O at 2.68 Å.", "No moments survive from a start with parallel spins.", "The band gap is indirect, from the zone-boundary point k = (0.5, 0, 0) to the zone-boundary point k = (0.5, 0.5, −0.5). The least direct gap lies at the zone-boundary point k = (0.5, 0.5, 0). Here k is in the reciprocal axes of the conventional cell."]}, "run_times": {"relaxation_and_ground_state": ["The learned potential PET-MAD, first guess at the structure, which DFT may not use (62 atoms): 48 s on 4 vCPUs (AMD EPYC).", "r²SCAN+rVV10 single point, 2 runs (62 atoms, 18 k-points, spin-polarised): 23 to 25 s each on 16 vCPUs (Intel Xeon).", "r²SCAN+rVV10 relaxation, 4 runs (62 atoms): from 19 s (12 k-points, 8 steps) to 2.2 min (18 k-points, 16 steps) on 16 vCPUs, summing to 3.6 min.", "r²SCAN+rVV10 single point with band energies, 2 runs (62 atoms, 24 k-points): 32 s (bands at 26 k-points) and 53 s (bands at 57 k-points) on 16 vCPUs (Intel Xeon).", "Together these used 97 vCPU-minutes."]}}